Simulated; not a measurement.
{"formula": "ZnNi4O8", "space_group": "R-3m", "property": "magnetic ordering temperature, exchange couplings and magnons", "method": {"name": "r²SCAN+U (U = 2.4 eV on Ni) fit to collinear orders' energies, with a classical Monte Carlo", "program": "The DFT code and UppASD 6.0.2", "known_error": "On oxides and fluorides with a U it was mostly too low, and came within a quarter of the measured ordering temperature for 7 of 9 in our first test but only 1 of 11 in a second, where it gave 0.1 to 2 times the measured one, and it was far too high for a ferromagnetic iodide."}, "notes": ["These values belong to the calculated collinear order, which may well not be the real one, and another order would have others.", "The couplings are from the energies of collinear orders, with the relaxed crystal held. 6 runs were made, in cells of up to 26 atoms. The k-meshes have 72 to 75 points.", "They are fitted to E = −Σ J e·e over pairs of unit vectors, so a positive J favours parallel spins. There are 3 couplings, out to 8.2 Å, which take in those of longer bonds. They have as many terms as there are energies, so nothing tests the fit.", "The model leaves out anisotropy, which can hold a collinear order against a small gain.", "The Curie–Weiss temperature is much rougher than an ordering temperature, and can have the wrong sign where couplings compete.", "A coupling's neighbours are the number of such pairs that an atom of its first site has, on average.", "With the same couplings, quantum spins S would have mean-field and Curie–Weiss temperatures (S + 1)/S times as large as these classical ones.", "With a U the couplings and magnons may still be too strong. Classical spins order too low, which can hide that in the temperature.", "An element's sites are numbered as they come in the structure.", "The remaining notes are on the crystal's structure and ground state.", "In our tests on oxides of divalent Mn or Ni, the gap in r²SCAN with a U was mostly too narrow, by up to 1.8 eV.", "r²SCAN+U can choose the wrong magnetic order, or give one to a crystal that really has none."], "values": {"neel_temperature_K": null, "mean_field_temperature_K": null, "curie_weiss_temperature_K": -63, "model_keeps_the_order": false, "magnon_bandwidth_meV": null, "mean_spins_with_what_they_induce_μB": {"Ni1": 2.0}, "chief_couplings": [{"pair": "Ni1–Ni1", "distance_Å": 5.65, "neighbours": 6, "spins": "67% opposed", "J_meV": -2.04}, {"pair": "Ni1–Ni1", "distance_Å": 5.92, "neighbours": 6, "spins": "67% opposed", "J_meV": -0.61}, {"pair": "Ni1–Ni1", "distance_Å": 8.19, "neighbours": 6, "spins": "parallel", "J_meV": -0.07}]}, "structure": {"cell": {"a": 5.654, "c": 14.817}, "sites": [["Zn", "3a", 0, 0, 0], ["Ni", "3b", 0, 0, 0.5], ["Ni", "9d", 0.5, 0, 0.5], ["O", "6c", 0, 0, 0.2305], ["O", "18h", 0.1539, 0.8461, 0.099]], "relaxed_in": "r²SCAN+U (U = 2.4 eV on Ni)", "starting_structure": "a calculated one from the Alexandria database"}, "ground_state": {"method": "r²SCAN+U", "program": "dft", "energy_above_hull_meV_per_atom": 89, "magnetic_order": "antiferromagnetic"}, "notes_on_the_results": {"notes": ["All of one atom's couplings add up to: Ni1 +4.89 meV. In such a sum each counts as positive where it favours this order. In the model, parallel spins lie 11 meV per spin above this order, with the structure held.", "Cooled in UppASD, the model ends in a spiral or canted state, 0.67 meV per spin below this order. That gain is 21.5% of the cooled state's energy. In that state the Ni1–Ni1 pairs at 5.65 Å that are parallel in this order have a mean cosine of −0.71, and the Ni1–Ni1 pairs at 5.65 Å that are opposed in this order have a mean cosine of −0.38.", "In a classical Monte Carlo (UppASD) the cooled state orders at 7.9 K, against 24 K in mean field. Since that state isn't the collinear order that was calculated, neither of its temperatures is given as a value. In one direction the order has next to no stiffness, so the Monte Carlo's figure depends much on the shape of the sample that was simulated, and isn't given as a value."]}, "run_times": {"this_property": ["r²SCAN+U single point, 4 runs (26 atoms, 72 k-points, spin-polarised): 32 to 59 s each on 16 vCPUs, summing to 3.2 min.", "r²SCAN+U single point, 2 runs (26 atoms, 75 k-points, spin-polarised): 55 to 59 s each on 4 vCPUs (AMD EPYC).", "UppASD, classical Heisenberg Monte Carlo temperature scan with the model's ground state (2 spins and 18 couplings per cell, supercells of some thousands of spins): 30 s on 16 vCPUs (AMD EPYC).", "Together these used 67 vCPU-minutes."]}}